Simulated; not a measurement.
{"formula": "Tb5As2O10Cl", "space_group": "C2/m", "property": "relaxed structure and formation energy", "method": {"name": "r²SCAN", "program": "our DFT code", "known_error": "On compounds of trivalent lanthanides with 4f in the core in our tests, it missed measured volumes by 1.5% and five formation enthalpies by 0.1 eV per atom on average. Its competing phases and elements may have used any of our builds. Put on one zero, their energies agreed within 0.13 meV per atom in nine of ten, but about one magnetic run in fifty ended in another state."}, "notes": ["A learned potential took the relaxation's first steps, and DFT finished it. No distortion of lower symmetry was looked for, except any that an order of spins or orbitals brings, so the crystal may be unstable against one.", "The hull is built from a list of measured and predicted phases of these elements, in the same method. Most of those were relaxed by a learned potential and then loosely by DFT, which in a few left the potential's cell as it was.", "A label such as Tb1 counts that element's sites, in the structure's order.", "Our list of phases has no other structure of this formula, so none was compared.", "Tb is calculated as trivalent, with its 4f electrons held in the core, so their moment and levels are left out. Its PAW file is pslibrary's, regenerated with an added f projector that was set by agreement with VASP.", "Holding 4f in the core leaves false steps in formation energy from one lanthanide to the next. In our tests against measurement, and relative to La₂O₃, the sesquioxides in plain r²SCAN are bound too weakly by 0.4 eV for each Pr, 0.25 for Nd and 0.1 for Sm, and too strongly by up to 0.1 for Tb to Er and 0.2 for Tm. Gd's and Lu's, with 4f in the valence, are 0.15 and 0.2 too weak on that scale. The steps are smaller in alloys. The energy above the hull mostly cancels these steps. A frozen 4f shell overstates the lanthanides' contraction. In our r²SCAN tests against measured cells, insulators' volumes were typically 2% too large with Pr or Nd and 1 to 2% too small with Dy to Tm, against 0.5% too large with Y, La or Lu. Tb's filled 4f level can really lie above the anions' bands, and narrow the gap greatly. Tb₂O₃'s measured optical gap is 3.8 eV (quoted by Gillen et al., arXiv:1208.0503), while in our test HSE06 gave 5.1 with Tb's 4f shell frozen.", "The gap in r²SCAN is usually too narrow, unless a real 4f level lies inside it."], "structure": {"cell": {"a": 12.014, "b": 5.536, "c": 8.732, "beta": 115.46}, "sites": [["Tb", "2a", 0, 0, 0], ["Tb", "4i", 0.2567, 0, 0.8778], ["Tb", "4i", 0.4991, 0, 0.2911], ["As", "4i", 0.2144, 0, 0.3944], ["O", "4i", 0.3643, 0, 0.4067], ["O", "8j", 0.12, 0.2527, 0.9126], ["O", "8j", 0.1409, 0.2375, 0.243], ["Cl", "2c", 0, 0, 0.5]], "relaxed_in": "r²SCAN", "before_relaxation": {"source": "a guess, made by putting other elements into another crystal's structure, and relaxing or resizing it with learned potentials", "space_group": "C2/m", "cell": {"a": 12.078, "b": 5.548, "c": 8.769, "beta": 115.64}, "sites": [["Tb", "2a", 0, 0, 0], ["Tb", "4i", 0.2583, 0, 0.8808], ["Tb", "4i", 0.4977, 0, 0.2904], ["As", "4i", 0.2139, 0, 0.3946], ["O", "4i", 0.366, 0, 0.4094], ["O", "8j", 0.1203, 0.2523, 0.9121], ["O", "8j", 0.1403, 0.2398, 0.241], ["Cl", "2c", 0, 0, 0.5]]}}, "values": {"formation_energy_eV_per_atom": -3.165, "energy_above_hull_meV_per_atom": 0, "band_gap_eV": 3.66, "gap_is_direct": false, "least_direct_gap_eV": 3.82, "density_g_per_cm3": 7.22, "volume_Å3_per_atom": 14.57, "magnetic_order_without_4f_moments": "none", "dimensions_of_bonding": 3, "is_polar": false, "nearest_neighbours_Å": {"As–O": 1.76, "Tb–O": 2.21, "As–Cl": 3.09}, "neighbours": {"Tb1": "8 O (4 at 2.36 and 4 at 2.45 Å) [TbO₈ cube]", "Tb2": "6 O (2 at 2.26, 2 at 2.27 and 2 at 2.42 Å) and 1 Cl at 3.41 Å", "Tb3": "6 O at 2.21 to 2.44 Å and 2 Cl at 3.31 Å", "As": "3 O (1 at 1.76 and 2 at 1.80 Å) [AsO₃ trigonal pyramid]", "O1": "1 As at 1.76 Å and 2 Tb at 2.25 and 2.44 Å", "O2": "4 Tb at 2.21 to 2.36 Å", "O3": "1 As at 1.80 Å and 3 Tb (1 at 2.41, 1 at 2.42 and 1 at 2.45 Å)", "Cl": "2 As at 3.09 Å and 6 Tb (4 at 3.31 and 2 at 3.41 Å)"}, "shortest_distances_of_other_pairs_Å": {"Tb–As": 3.3, "Tb–Tb": 3.53}, "lowest_mixture_of_other_formulas": [{"formula": "TbAsO4", "space_group": "I4_1/amd", "share_of_atoms": 0.4, "formation_energy_eV_per_atom": -2.636, "structure_is_from": "the Materials Project"}, {"formula": "Tb2O3", "space_group": "Ia-3", "share_of_atoms": 0.389, "formation_energy_eV_per_atom": -3.871, "structure_is_from": "the Materials Project"}, {"formula": "TbOCl", "space_group": "P4/nmm", "share_of_atoms": 0.167, "formation_energy_eV_per_atom": -3.461, "structure_is_by_analogy": true}, {"formula": "As", "share_of_atoms": 0.044}], "energy_above_that_mixture_meV_per_atom": -28}, "notes_on_the_results": {"notes": ["Through its 8 O, Tb1 shares edges with 10 Tb and 2 As. Through its 6 O and 1 Cl, Tb2 shares edges with 9 Tb, and corners with 3 Tb and 2 As. Through its 6 O and 2 Cl, Tb3 shares a face with 1 Tb, edges with 6 Tb, and corners with 6 Tb and 4 As. Through its 3 O, As shares an edge with 1 Tb, and corners with 6 Tb.", "The formation energy is relative to hcp Tb (taken without spin, though weak 5d moments would lower that metal by about 20 meV per atom in r²SCAN with 4f frozen), black As (not its usual form), O₂ molecules and Cl₂ molecules.", "The relaxed crystal is itself among the listed phases, one built by analogy with a form of Nd₅As₂O₁₀Cl.", "No moments survive from a start with parallel spins.", "The band gap is indirect, from a point near k = (0.26, 0.38, 0.12) to the zone-boundary point k = (1, 0, −0.5). The least direct gap lies at Γ. Here k is in the reciprocal axes of the conventional cell."]}, "run_times": {"relaxation_and_ground_state": ["The learned potential PET-OMat, first guess at the structure, which DFT may not use (18 atoms): 10 s on 4 vCPUs (Intel Xeon).", "Our DFT code, r²SCAN single point (18 atoms, 45 k-points, spin-polarised): 23 s on 4 vCPUs (Intel Xeon).", "Our DFT code, r²SCAN single point (18 atoms, 180 k-points): 5 s on 16 vCPUs (AMD EPYC).", "Our DFT code, r²SCAN relaxation (18 atoms, 45 k-points, 6 steps): 4 s on 16 vCPUs (AMD EPYC).", "Our DFT code, r²SCAN single point with band energies, 2 runs (18 atoms, 45 k-points): 11 s (bands at 44 k-points) and 18 s (bands at 79 k-points) on 16 vCPUs (Intel Xeon).", "Our DFT code, r²SCAN single point with band energies (18 atoms, 45 k-points, bands at 15 k-points): 21 s on 4 vCPUs (Intel Xeon).", "Together these used 14 vCPU-minutes."]}}